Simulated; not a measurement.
{"formula": "YZrTi", "space_group": "Pmmn", "property": "relaxed structure and formation energy", "method": {"name": "r²SCAN", "program": "dft", "known_error": "On alloys and other crystals with few anions or none in our tests, it missed measured formation enthalpies by 0.05 eV per atom and volumes by 1.5% on average. Its competing phases and elements may have used any of our builds. Put on one zero, their energies agreed within 0.13 meV per atom in nine of ten, but about one magnetic run in fifty ended in another state."}, "notes": ["A learned potential took the relaxation's first steps, and DFT finished it. No distortion of lower symmetry was looked for, except any that an order of spins or orbitals brings, so the crystal may be unstable against one.", "The hull is built from a list of measured and predicted phases of these elements, in the same method. Most of those were relaxed by a learned potential and then loosely by DFT, which in a few left the potential's cell as it was.", "In our tests the cohesive energies of 22 transition metals missed by 0.4 eV per atom on average, and a compound carries its elements' errors in proportion.", "The states at the Fermi level are averaged over about 0.1 eV.", "Our list of phases has no other structure of this formula, so none was compared."], "caution": "Some of these results are doubtful; see the notes after them.", "structure": {"origin_choice": 2, "cell": {"a": 3.229, "b": 5.056, "c": 8.863}, "sites": [["Y", "2a", 0.25, 0.25, 0.118], ["Zr", "2a", 0.25, 0.25, 0.7283], ["Ti", "2b", 0.25, 0.75, 0.5487]], "relaxed_in": "r²SCAN", "before_relaxation": {"source": "a calculated one from the Alexandria database", "space_group": "Pmmn", "origin_choice": 2, "cell": {"a": 3.22, "b": 5.031, "c": 8.819}, "sites": [["Y", "2a", 0.25, 0.25, 0.1165], ["Zr", "2a", 0.25, 0.25, 0.7282], ["Ti", "2b", 0.25, 0.75, 0.5497]]}}, "values": {"formation_energy_eV_per_atom": 0.137, "energy_above_hull_meV_per_atom": 137, "cohesive_energy_eV_per_atom": 4.69, "band_gap_eV": 0.0, "states_at_fermi_level_per_eV_per_atom": 0.34, "unenhanced_sommerfeld_coefficient_mJ_per_K2_per_mol_of_atoms": 0.8, "density_g_per_cm3": 5.23, "volume_Å3_per_atom": 24.12, "magnetic_order": "antiferromagnetic", "kind_of_order_is_decided_in_this_method": true, "net_moment_μB_per_formula_unit": 0.0, "dimensions_of_bonding": 3, "is_polar": false, "nearest_neighbours_Å": {"Zr–Ti": 2.94, "Y–Y": 3.23}, "neighbours": {"Y": "6 Y (2 at 3.23 and 4 at 3.66 Å), 5 Zr (4 at 3.29 and 1 at 3.45 Å) and 2 Ti at 3.37 Å", "Zr": "4 Ti (2 at 2.94 and 2 at 2.99 Å), 2 Zr at 3.23 Å and 5 Y (4 at 3.29 and 1 at 3.45 Å)", "Ti": "4 Zr (2 at 2.94 and 2 at 2.99 Å), 6 Ti (4 at 3.12 and 2 at 3.23 Å) and 2 Y at 3.37 Å [anticuboctahedron]"}, "lowest_mixture_of_other_formulas": [{"formula": "Ti", "share_of_atoms": 0.333}, {"formula": "Y", "share_of_atoms": 0.333}, {"formula": "Zr", "share_of_atoms": 0.333}], "energy_above_that_mixture_meV_per_atom": 137}, "notes_on_the_results": {"notes": ["The formation energy is relative to hcp Y (ferromagnetic in r²SCAN, unlike the real metal; the moments lower that metal by about 40 meV per Y atom), ω-Zr (lower in r²SCAN than its usual form) and ω-Ti (lower in r²SCAN than its usual form).", "Only some starts reach its moments, and DFT often gives such a metal moments that the real one lacks, so this one's may not be real.", "In its magnetic order, a distortion shifts atoms by up to 0.02 Å, which is averaged out in the structure that is given."]}, "run_times": {"relaxation_and_ground_state": ["The learned potential PET-MAD, first guess at the structure, which DFT may not use (6 atoms): 13 s on 4 vCPUs (AMD EPYC).", "r²SCAN single point, 14 runs: from 9 s (6 atoms, 252 k-points, light settings) to 49 s (6 atoms, 240 k-points, spin-polarised, light settings) on 4 vCPUs (Intel Xeon), summing to 5.2 min.", "r²SCAN single point, 4 runs (12 atoms, spin-polarised): from 9 s (126 k-points, light settings) to 32 s (300 k-points) on 16 vCPUs (AMD EPYC), summing to 61 s.", "r²SCAN relaxation, 2 runs (6 atoms, 5 steps): 19 s (240 k-points) and 26 s (270 k-points) on 4 vCPUs (Intel Xeon).", "r²SCAN relaxation (12 atoms, 144 k-points, spin-polarised, 5 steps): 24 s on 16 vCPUs (Intel Xeon).", "r²SCAN single point with band energies (12 atoms, 300 k-points, bands at 232 k-points, spin-polarised): 28 s on 16 vCPUs (AMD EPYC).", "Together these used 55 vCPU-minutes."]}}